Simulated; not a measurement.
{"formula": "Ce6OsBr10", "space_group": "P-1", "property": "magnetic ground state among collinear orders", "method": {"name": "r²SCAN+U (U = 1 eV on Ce)", "program": "dft", "known_error": "On oxides and halides of Ce and uranium we have tested it on only two measured magnets, which are too few to give its error."}, "notes": ["The moments are spins alone, and a site's is that within a sphere whose radius is about 0.4 of its atom's shortest bond.", "A label such as Ce1 counts that element's sites, in the structure's order.", "The values with spin–orbit coupling rest on a further run, with no atom moved and the spins started along c. All the others leave it out. A small change in Ce's spin doesn't show that the coupling matters little.", "The electrons with a U may settle in several states, and this is the lowest that a search found in this cell. The moment on Ce is the spin alone, without the orbital moment, which opposes the spin and is usually larger.", "In our tests on UO₂, CeO₂ and CeF₃, the gap in r²SCAN+U was about 1 to 3 eV too narrow (against the measured gaps in Chen and Kaltsoyannis, J. Phys. Chem. C 126, 11426, 2022; Lukens et al., Chemical Science, 2023; and Itoh et al., Journal of Luminescence, 2009)."], "caution": "Some of these results are doubtful; see the notes after them.", "structure": {"cell": {"a": 7.762, "b": 9.519, "c": 9.509, "alpha": 109.54, "beta": 97.29, "gamma": 106.93}, "sites": [["Ce", "2i", 0.0257, 0.7007, 0.9025], ["Ce", "2i", 0.1272, 0.0485, 0.7581], ["Ce", "2i", 0.3812, 0.1519, 0.1994], ["Os", "1a", 0, 0, 0], ["Br", "2i", 0.0904, 0.3712, 0.8295], ["Br", "2i", 0.1925, 0.7348, 0.6392], ["Br", "2i", 0.2551, 0.0839, 0.4614], ["Br", "2i", 0.3648, 0.4701, 0.2826], ["Br", "2i", 0.45, 0.8251, 0.0782]], "relaxed_in": "r²SCAN+U (U = 1 eV on Ce)", "starting_structure": "a guess, made by putting other elements into another crystal's structure, and relaxing or resizing it with learned potentials"}, "values": {"magnetic_order": "antiferromagnetic", "kind_of_order_is_decided_in_this_method": false, "net_moment_μB_per_formula_unit": 0.0, "site_moments_μB": {"Ce1": [1.09, -1.09], "Ce2": [1.09, -1.09], "Ce3": [1.11, -1.11], "Os": [0.23, -0.23]}, "with_spin_orbit": {"sizes_of_spin_moments_μB": {"Ce": 1.09, "Os": 0.22}}, "without_it_on_the_same_k_points": {"sizes_of_spin_moments_μB": {"Ce": 1.1, "Os": 0.23}}, "list_of_orders": [{"order": "the ground state's order (spins opposed in none of the Ce1–Ce2 pairs at 3.87 Å, all of the Ce1–Ce1 pairs at 4.72 Å, none of the Ce2–Ce2 pairs at 4.72 Å, all of the Ce1–Ce3 pairs at 4.73 Å and all of the Ce2–Os pairs at 2.74 Å)", "energy_meV_per_magnetic_atom": -1.0}, {"order": "spins opposed in none of the Ce1–Ce2 pairs at 3.87 Å, none of the Ce1–Ce1 pairs at 4.72 Å, none of the Ce2–Ce2 pairs at 4.72 Å, all of the Ce1–Ce3 pairs at 4.73 Å and all of the Ce2–Os pairs at 2.74 Å", "energy_meV_per_magnetic_atom": -0.7}, {"order": "spins opposed in none of the Ce1–Ce2 pairs at 3.87 Å, all of the Ce1–Ce1 pairs at 4.72 Å, none of the Ce2–Ce2 pairs at 4.72 Å, none of the Ce1–Ce3 pairs at 4.73 Å and all of the Ce2–Os pairs at 2.74 Å", "energy_meV_per_magnetic_atom": -0.5}, {"order": "parallel spins", "energy_meV_per_magnetic_atom": 0}, {"order": "spins opposed in all of the Ce1–Ce2 pairs at 3.87 Å, all of the Ce1–Ce1 pairs at 4.72 Å, none of the Ce2–Ce2 pairs at 4.72 Å and none of the Ce1–Ce3 pairs at 4.73 Å (0.1 μB on Os)", "energy_meV_per_magnetic_atom": 12.4}]}, "ground_state": {"method": "r²SCAN+U", "program": "dft", "energy_above_hull_meV_per_atom": 0}, "notes_on_the_results": {"notes": ["By their coarse meshes of k-points, the list's energies can be several meV off.", "The magnetic order is undecided, since the lowest states are too close to rank with confidence. One of them has a net moment of 8.0 μB per formula unit, and the values are for another. Spins are parallel out to 4.13 Å, and opposed in all of the Ce1–Ce1 pairs at 4.72 Å and in none of the Ce2–Ce2 pairs at 4.72 Å.", "This is the lowest state found from 43 collinear starts. The list's distances and energies, per Ce, are from rougher runs with fewer k-points, on the structure relaxed from parallel spins. With the full k-points, and relaxed only where that promised a gain, this state lies 0.9 meV per Ce below parallel spins. Relaxing this order promised next to no gain, so its structure is the one to which the parallel start relaxed. The gap depends on the order: in r²SCAN+U and on the same k-points, another state, with a net moment of 8.0 μB per formula unit, has a gap that is 0.13 eV narrower. The list leaves out further states, from −0.5 up."]}}